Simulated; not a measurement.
{"step": "TiF4* → TiF3* + F*", "covered_by": "Ti*, 26 in the cell, or 19.0 a nm²", "face": "γ-TiAl(110)", "about": "Part of a network of reactions for the thermal atomic layer deposition of TiAl on itself. The slab was cut from the crystal at rev-vdW-DF2's lattice (a = 2.808, c = 4.064 Å), and is 8.4 Å thick, with its lowest 57% of atoms held and Al outermost. Its indices are those of the usual four-atom cell, whose a is √2 times that one. In rev-vdW-DF2 it had the lowest surface energy, by only 1 to 3%, of 8 endings of 5 low-index faces that aren't polar, each in its smallest cell, at chemical potentials midway between those of the film's equilibria with its two neighbouring solids. In rev-vdW-DF2's tests of this slab with Cl, CO and an adatom, a finer k-mesh than the energies' moved an energy of adsorption by up to 0.02 eV (1.3%), a wider cell (where the site was the same) by 0.02 eV (1.4%), and more held layers by 0.09 eV (6.0%), where the percentages are of those energies' mean size. The film is taken to be this form of the crystal, though it may grow in another, or be amorphous. The clean slab has no moment in rev-vdW-DF2, but r²SCAN+rVV10 has a magnetic state that is 5 meV an atom lower, which isn't used.", "method": "Plane-wave PAW DFT in our DFT code. rev-vdW-DF2 made the structures and vibrations, from starts that learned potentials proposed, and r²SCAN+rVV10, optB88-vdW and RPBE are single points on those structures. optB88-vdW is close kin to rev-vdW-DF2, so their agreement shows little. RPBE has no dispersion, so it binds large fragments too weakly, to the slab and to each other. A star marks what is adsorbed. Energies are electronic, with no zero-point energy unless they say so. PET-MAD ran with D3 dispersion. The slab is Al48Ti36, with its lowest 48 atoms held, in a cell of 1.37 nm² by 27.5 Å, with a dipole correction. Its k-mesh is 2×2 shifted for structures and 3×3 for energies, which are extrapolated from a Gaussian smearing of 0.2 eV. Each energy had a search for lower electronic states. rev-vdW-DF2's also tested for a magnet, and the other methods have spin only where it found one. In a bond or a structure the slab's atoms are marked (s) and the layer's (l), and z is from the slab's highest atom under the layer alone. Atoms count as bonded within 1.22 times the sum of their covalent radii plus 0.1 Å, and hollows of different stacking aren't told apart. Wavenumbers are with the slab held still, so by the reduced mass the stretch of a bond to one of its atoms is too low, by up to about half where that atom is much the lighter. The layer is held still too, so the stretch of a heavy atom's bond to one of its light atoms can be several times too low. The layer serves as the surface. Its atoms stay near their places in the lowest arrangement found in which all touch the slab, and none of the slab's moves by over about 1.8 Å. Each energy is taken against that layer alone. Whatever the equation names is added to the whole layer. Whether such a layer would form, or last at a process's temperature, isn't tested here. Each reactant and product is at its lowest found, in a cell of its own with the whole layer.", "the_layer_alone_in_rev-vdW-DF2": {"copies_by_their_bonds": {"Ti to 4 Al and 1 Ti": 12, "Ti to 1 Al": 10, "Ti to 2 Al": 4}, "contacts_of_bonding_length_between_copies": {"Ti–Ti": 82}}, "search": "The learned potential PET-MAD began 18 scans and 40 guesses with the bonds half made, and refined the lowest. DFT tried 3 of its lowest paths, and a lower one may exist. Moves between sites are taken to be faster than the step.", "known_errors": ["Against 15 barriers of small molecules on Ru, Rh, Ir and NiAl, derived from measurements (three are those of functionals that match molecular beams, one of them RPBE), the mean absolute error was 0.41 eV (46% of the mean size) in rev-vdW-DF2, 0.50 (55%) in r²SCAN+rVV10, 0.35 (39%) in optB88-vdW and 0.16 (18%) in RPBE. On average rev-vdW-DF2 put the 7 from the gas 0.56 eV (77%) too low, the 5 splittings on the surface 0.29 eV (31%) too low and the 3 recombinations 0.28 eV (22%) too high. In rev-vdW-DF2, 29 differences between them of over 0.2 eV (0.87 on average) were 58% off, and 86% had the right sign. So rev-vdW-DF2 missed our pass mark (0.2 eV and 25%, with differences under 50% off and 85% right in sign). RPBE met it. Trends between faces are barely tested. No measured case had a halogen, a precursor or a large ligand, or was on Mo or a silicide.", "In all 26 whole reactions that were checked against tabulated enthalpies (of metal halides, carbonyls and RuO₄), all four methods put the way from the gaseous precursor to the film too far uphill, by a mean 1.6 to 1.9 eV a molecule (47% to 57% of the mean size). Their spread doesn't show this error, and how it's shared among the steps is unknown.", "That check is of clean faces. Among spectators only two values were checked, water's binding among O on Ru and CO's barrier to burning among O on Rh (with 0.44 of a layer, against the measured 0.5), and the mean absolute error was 0.18 eV (20% of the mean size) in rev-vdW-DF2, 0.33 (37%) in r²SCAN+rVV10, 0.18 (21%) in optB88-vdW and 0.27 (30%) in RPBE. These are too few for a pass.", "A lower arrangement may exist. A fragment that is no step's reactant has seldom had such a start.", "Of 161 random states and tops on covered faces, a search twice as long from another seed found one lower by over 0.1 eV for 29 (18%), by 1.12 eV at most, and only a higher one for 25. It found one for 1 of the 2 that had none.", "In 14 random cases with no spin in the narrower cells, VASP's r²SCAN+rVV10 gave the saddles' heights over their two ends within 0.008 eV of this program's on average (1.0% of their mean size), and 0.04 eV at worst."], "outcome": "The top is a saddle that was converged on DFT's forces, with a negative curvature along its mode. DFT relaxations from its two sides gave the structures before and after it. Those could stop at 0.05 eV/Å, so either may be a shelf and no true minimum.", "top_above_the_reactants_eV": {"covered": {"rev-vdW-DF2": 0.46, "r²SCAN+rVV10": 0.6, "optB88-vdW": 0.46, "RPBE": 0.34, "range": "0.26 eV, 56% of their mean size (0.14 eV without RPBE)"}, "clean": {"rev-vdW-DF2": 1.06, "r²SCAN+rVV10": 1.24, "optB88-vdW": 1.08, "RPBE": 1.0}}, "top_above_the_free_molecule_eV": {"covered": {"r²SCAN+rVV10": -6.54, "optB88-vdW": -5.91, "RPBE": -4.46, "signs": "agree"}, "clean": {"rev-vdW-DF2": -1.44, "r²SCAN+rVV10": -1.65, "optB88-vdW": -1.58, "RPBE": -0.49}}, "rise_of_the_top_from_the_clean_face_eV": {"r²SCAN+rVV10": -4.89, "optB88-vdW": -4.33, "RPBE": -3.98, "signs": "agree"}, "rates": {"about": "By transition-state theory, at kT/h over the highest in free energy of the top and the two sides, with no tunnelling, diffusion or count of equivalent paths. Where two fragments meet, a constant is per site, and is to be multiplied by both coverages. The adsorbate's atoms vibrate harmonically on a rigid slab, with imaginary modes and those under 50 cm⁻¹ raised to that, which understates the entropy of what is loosely bound. They leave out the layer's own vibrations and the entropy of its arrangements. The products apart have no energy here, so no rise to them is counted.", "°C": [200, 300, 400], "forward": {"rev-vdW-DF2_zero_point_change_to_the_top_eV": -0.02, "rev-vdW-DF2_prefactor_over_the_top_at_300_°C_per_s": "1.0e+13", "log10_rate_constant_per_s": {"rev-vdW-DF2": [8.3, 9.2, 9.8], "r²SCAN+rVV10": [6.8, 7.9, 8.7], "optB88-vdW": [8.3, 9.1, 9.7], "RPBE": [9.5, 10.2, 10.6], "range": [2.7, 2.3, 1.9], "range_without_RPBE": [1.5, 1.3, 1.1]}}}, "in_rev-vdW-DF2": {"apart": {"TiF4*": "Ti to 8 Ti; F to 2 Ti (×4)"}, "along_the_path": {"before": {"eV_against_the_top_on_the_structures_mesh": -0.36, "parting_Ti1–F3_Å": 2.06, "bonded": "Ti to 8 Ti; F to 2 Ti (×4)"}, "top": {"eV_against_the_top_on_the_structures_mesh": 0.0, "parting_Ti1–F3_Å": 2.82, "bonded": "Ti to 6 Ti; F to 1 Ti; F to 2 Ti (×3)"}, "after": {"eV_against_the_top_on_the_structures_mesh": -0.26, "parting_Ti1–F3_Å": 3.53, "bonded": "Ti to 6 Ti; F to 1 Ti; F to 3 Ti; F to 2 Ti (×2)"}}, "at_the_top": {"bonds_to_the_slab_Å": {"Ti1–Ti(l)": [2.68, 2.8, 2.84, 2.95, 2.97, 3.25], "F2–Ti(l)": [2.0], "F3–Ti(l)": [2.05, 2.13], "F4–Ti(l)": [2.06, 2.2], "F5–Ti(l)": [2.1, 2.12]}, "own_bonds_Å": {"Ti1–F2": 2.06, "Ti1–F4": 2.13, "Ti1–F5": 2.1}, "bader_charge_e": "not given, as its basins were doubtful", "work_function_eV": {"the_layer_alone": 3.67, "with_it": 3.72}, "wavenumbers_cm-1": "124i 73 138 148 179 199 205 231 265 276 295 334 355 365 392", "structure_Å": "Ti1 0.00 0.00 3.06; F2 -0.85 1.64 3.99; F3 2.10 -1.74 3.79; F4 -1.65 -1.24 3.61; F5 1.77 0.97 3.64; Ti(l) 2.01 2.36 2.09; Ti(l) 2.71 -0.37 2.29; Ti(l) -2.65 -0.13 2.19; Ti(l) -1.60 2.39 2.30; Ti(l) 0.06 1.11 0.62; Ti(l) 0.08 -1.63 0.60; Ti(l) 1.78 -2.95 2.17; Ti(l) -1.83 -2.82 2.09"}}, "doubts": ["Some of these results are doubtful; see the notes after them."], "notes_on_the_results": {"doubts": ["TiF4* moves an atom of the slab or the layer by 1.09 Å, so it doesn't simply lie on the face as that was cut.", "On PET-MAD 30 of 112 starts of TiF4* broke up, so it may split as it lands. Its state is only the lowest that stayed whole.", "The top moves distant atoms of the slab or the layer by up to 0.76 Å, so its energy may include a change of the face itself."]}, "run_times": ["a search for a fragment's layers with the learned potential PET-MAD (112 atoms): 2,841 s on 16 vCPUs (AMD EPYC).", "anneals by molecular dynamics, and relaxations with a learned potential, and not DFT (110 atoms): 113 s on one shared H100.", "relaxations with a learned potential, and not DFT (110 atoms): 1 s on one shared H100.", "rev-vdW-DF2 relaxation of a slab in our DFT code, 2 runs (110 atoms): 293 to 304 s each on 16 vCPUs (AMD EPYC, Intel Xeon).", "rev-vdW-DF2 single point on a slab in our DFT code, with a search for lower electronic states, 4 runs (110 to 115 atoms): 116 to 600 s each on 16 vCPUs (AMD EPYC, Intel Xeon).", "a search for a fragment's poses with the learned potential PET-MAD (115 atoms): 1,561 s on 16 vCPUs (AMD EPYC).", "a search for a step's saddles with the learned potential PET-MAD (115 atoms): 1,130 s on 16 vCPUs (Intel Xeon).", "rev-vdW-DF2 search for a saddle and its ends in our DFT code, with the learned potential PET-MAD choosing the steps (115 atoms): 8,870 s on 16 vCPUs (Intel Xeon).", "r²SCAN+rVV10 single point on a slab in our DFT code, with a search for lower electronic states, 2 runs (110 to 115 atoms): 227 to 274 s each on 16 vCPUs (AMD EPYC).", "optB88-vdW single point on a slab in our DFT code, with a search for lower electronic states, 2 runs (110 to 115 atoms): 69 to 177 s each on 16 vCPUs (AMD EPYC, Intel Xeon).", "RPBE single point on a slab in our DFT code, with a search for lower electronic states, 2 runs (110 to 115 atoms): 75 to 104 s each on 16 vCPUs (AMD EPYC, Intel Xeon).", "rev-vdW-DF2 force constants of an adsorbate by finite differences in our DFT code (115 atoms): 773 s on 16 vCPUs (Intel Xeon)."]}